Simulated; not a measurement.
{"stack_from_the_bottom_up": "Mo(110) | Ni2Si(010)", "subject": "The electrical resistance and the adhesion of a clean, sharp join of two conductors, as at the floor of a via in a chip's wiring.", "series": ["Sharp joins with Mo(110) (what changes is the other conductor, and with it the match of the lattices)", "Sharp joins with Ni2Si(010) (what changes is the other conductor, and with it the match of the lattices)"], "method": {"structure": "Plane-wave PAW r²SCAN in our DFT code, at 0 K, with a smooth cutoff centred on 480 eV and no spin–orbit coupling. The slab has 129 atoms and 66 Å², with vacuum beyond it and a dipole correction. Its crystals share one plane lattice, at which each bulk was relaxed along the normal. Each lead's outer planes keep that bulk's spacing, and the upper ones move as one block. The rest was relaxed with 12 k-points in the plane and 0.2 eV of Gaussian smearing, without spin.", "search": "The learned potentials PET-MAD-XS and PET-MAD proposed forms, in 360 relaxations and short anneals. Those varied each crystal's translation and twin, and the number of each lead's atoms at its face (by whole formula units), which come from or go to its bulk. 2 of 2 independent searches ended within 0.01 J/m² of PET-MAD's lowest. r²SCAN relaxed 3 forms, and the lowest that kept both leads' crystals whole is given. The faces, their terminations and orientation, and the repeat were chosen, and not searched. The interfaces were kept sharp, so mixing and reaction weren't tried.", "resistance": "Landauer transmission at zero bias between two semi-infinite perfect crystals, from plane-wave PAW DFT in our DFT code, in r²SCAN, PBEsol and LAK (the meta-GGA of Lebeda, Aschebrock and Kümmel), all on one structure. The junction's potential comes from a slab of 234 atoms, with about 15 Å or more of each crystal, k-points that span 38 Å or more, a Gaussian smearing of 0.1 eV and no search for lower electronic states. Each crystal's potential comes from a bulk run of its own. The plane waves fade out smoothly around 480 eV in r²SCAN, 360 eV in PBEsol and 570 eV in LAK. The conductance per area, G, is averaged over the electrons' energies at 300 K, with the atoms at rest, and is summed over 74 inequivalent k-points in r²SCAN, on a fixed mesh of 12×12. With G₁ and G₂ the perfect crystals' ballistic conductances, the specific resistance is 1/G − (1/G₁ + 1/G₂)/2, a formula that takes the arriving electrons' directions to be randomised. 1 fΩ m² is 10⁻¹⁵ Ω m².", "adhesion": "The work of adhesion parts two materials. A bare lead is left with a perfect, pure face, for which any atoms come from or go to its bulk. Each half keeps the stack's plane lattice, and was shaken and relaxed by r²SCAN, with no search for reconstructions. The energies are single points with 26 k-points and 0.15 eV of smearing, extrapolated to none, each with a search for lower electronic states, which tries other magnetic orders in r²SCAN only. PBEsol and RPBE use r²SCAN's structures, scaled evenly to their own mean volume of the two leads."}, "checks_and_errors": {"resistance": "This method missed its lab check. On sharp joins of 27 pairs of elemental metals, the main method differed from the resistances measured in cold, mostly sputtered multilayers by a factor of 1.8 on average, with 16 too high, and several off by over threefold. A magnet counted by a quarter of the sum of its two spins' resistances. Without the 4 pairs that mix most in those samples the mean factor was 1.6. Where two pairs' measurements differ by over 75%, it ordered them rightly 83% of the time. Through a layer of h-BN it was many orders of magnitude under the one measurement, whose transferred sheet may not have been in clean contact. We found no usable measurement for a conducting liner, a residue or a compound's join. As a second code, SIESTA with TBtrans repeated 88 of our smaller junctions in PBEsol, on the same structures and by the same formula. Of those, 53 had a liner or residue, and 81 were drawn at random. It gave no result on 2 more. It hadn't finished 2 more. Our DFT code's whole resistance differed from SIESTA's by a median 1.9%, and by at most 17%.", "adhesion": "Works of adhesion missed our lab check, on 12 similar pairs, nearly all with Cu. Clean cells at 0 K differed from the measurements, most of which were made hot, by 99% of their size on average (10 too high).", "our_tests_of_these_stacks": "In 12 stacks, longer leads with refined k-points moved the resistance by under 4%, but by 9% through graphene. In eight, denser k-points moved the work by under 1%. Relaxing 4 Å more of each lead moved the work by up to 3%, and the resistance by up to 4% in six joins and by 5, 9 and 21% through three crystalline films. In 12 joins drawn at random, a search of twice the effort from another seed found a form over 0.01 J/m² lower once, by 0.02 J/m². Another orientation can change both values far more. ", "limits": "A real join is often rough, mixed or contaminated. A small repeat has no widely spaced misfit dislocations, and fixes the crystals' orientation and strain."}, "layers_in_r²SCAN": {"lower Mo": {"crystal": "bcc", "surface_cells": 9, "principal_strains_in_the_plane_percent": [2.4, 2.2], "strain_along_the_normal_percent": -2.0}, "upper Ni2Si": {"crystal": "δ phase", "axes_of_its_indices_A": [4.9, 3.7, 7.0], "surface_cells": 2, "principal_strains_in_the_plane_percent": [-2.1, -2.3], "strain_along_the_normal_percent": 1.9, "least_angle_between_its_closest_rows_and_those_of_the_crystal_below_deg": 6}, "atoms_added_to_the_lower_and_the_upper_lead's_perfect_face": [0, 0]}, "resistance": {"by_method": {"r²SCAN": {"specific_resistance_fOhm_m2": 1.84, "conductance_per_fOhm_m2": 0.3343, "perfect_crystal's_ballistic_conductance_per_fOhm_m2": {"lower Mo": 1.12, "upper Ni2Si": 0.705}, "percent_of_channels_reflected": {"lower Mo": 70.3, "upper Ni2Si": 52.6}, "percent_that_must_reflect_for_want_of_a_channel_at_the_same_wavevector_of_this_cell": {"lower Mo": 38.0, "upper Ni2Si": 1.0}, "change_in_the_resistance_on_every_other_k_point_percent": -0.8}, "PBEsol": {"specific_resistance_fOhm_m2": 1.76, "conductance_per_fOhm_m2": 0.3461, "perfect_crystal's_ballistic_conductance_per_fOhm_m2": {"lower Mo": 1.16, "upper Ni2Si": 0.715}, "percent_of_channels_reflected": {"lower Mo": 70.2, "upper Ni2Si": 51.6}, "percent_that_must_reflect_for_want_of_a_channel_at_the_same_wavevector_of_this_cell": {"lower Mo": 38.0, "upper Ni2Si": 0.0}, "change_in_the_resistance_on_every_other_k_point_percent": -0.8}, "LAK": {"specific_resistance_fOhm_m2": 1.96, "conductance_per_fOhm_m2": 0.3172, "perfect_crystal's_ballistic_conductance_per_fOhm_m2": {"lower Mo": 1.08, "upper Ni2Si": 0.687}, "percent_of_channels_reflected": {"lower Mo": 70.5, "upper Ni2Si": 53.8}, "percent_that_must_reflect_for_want_of_a_channel_at_the_same_wavevector_of_this_cell": {"lower Mo": 37.0, "upper Ni2Si": 1.0}, "change_in_the_resistance_on_every_other_k_point_percent": 0.5}}, "range_across_methods_as_percent_of_their_mean": 10.9, "what_it_adds_to_a_via_of_10_by_10_nm_in_r²SCAN_ohm": 18.4, "specific_resistance_if_the_join_scattered_every_electron_at_random_from_r²SCAN's_leads_fOhm_m2": 1.15}, "adhesion": {"lower Mo | upper Ni2Si": {"work_of_adhesion_J_m2": {"r²SCAN": 4.12, "PBEsol": 4.36, "RPBE": 3.42}, "work_functions_of_the_parted_faces_in_r²SCAN_eV": {"lower half": 4.41, "upper half": 5.11}}}, "with_copper_for_comparison": {"Cu(111) | Mo(110)": {"specific_resistance_fOhm_m2": {"r²SCAN": 1.46, "PBEsol": 1.39, "LAK": 1.53}, "work_of_adhesion_J_m2": {"r²SCAN": 3.58, "PBEsol": 3.82, "RPBE": 2.85}}, "Cu(111) | Ni2Si(010)": {"specific_resistance_fOhm_m2": {"r²SCAN": 0.943, "PBEsol": 0.93, "LAK": 0.982}, "work_of_adhesion_J_m2": {"r²SCAN": 3.07, "PBEsol": 3.25, "RPBE": 2.3}}}, "bonds_and_charges_in_r²SCAN": {"lower Mo | upper Ni2Si": {"spacing_of_the_two_first_layers_A": 2.2, "their_ranges_of_heights_A": [0.12, 0.21], "pairs_of_the_two_materials": {"Mo-Si": {"shortest_A": 2.52, "within_3.07_A": {"per_nm2": 12.1, "mean_A": 2.58}}, "Mo-Ni": {"shortest_A": 2.48, "within_3.3_A": {"per_nm2": 33.3, "mean_A": 2.77}}}, "atoms_at_the_interface": {"lower Mo": {"Mo": {"atoms": 9, "mean_bader_charge_e": 0.19}}, "upper Ni2Si": {"Si": {"atoms": 4, "mean_bader_charge_e": 0.28}, "Ni": {"atoms": 8, "mean_bader_charge_e": -0.34}}}}, "the leads' deeper relaxed planes": {"lower Mo": {"Mo": {"atoms": 18, "mean_bader_charge_e": 0.01}}, "upper Ni2Si": {"Si": {"atoms": 12, "mean_bader_charge_e": 0.62}, "Ni": {"atoms": 24, "mean_bader_charge_e": -0.32}}}, "net_bader_charge_e_per_nm2": {"lower Mo": 2.7, "upper Ni2Si": -2.7}}, "structure": {"about": "The relaxed slab. Its first 18 atoms and its next 36 are perfect crystal, which the lower and the upper lead continue.", "cell_A": [[8.3779, 0.0, 0.0], [2.8114, 7.8921, 0.0], [0.0, 0.0, 36.0]], "atoms_A": [["Mo", 3.736, 5.261, 8.683], ["Mo", 0.0, 0.0, 8.683], ["Mo", 7.453, 2.631, 8.683], ["Mo", 6.529, 5.261, 8.683], ["Mo", 2.793, 0.0, 8.683], ["Mo", 1.868, 2.631, 8.683], ["Mo", 9.321, 5.261, 8.683], ["Mo", 5.585, 0.0, 8.683], ["Mo", 4.661, 2.631, 8.683], ["Mo", 4.67, 6.577, 6.5], ["Mo", 0.934, 1.315, 6.5], ["Mo", 8.387, 3.946, 6.5], ["Mo", 7.463, 6.577, 6.5], ["Mo", 3.727, 1.315, 6.5], ["Mo", 2.802, 3.946, 6.5], ["Mo", 10.255, 6.577, 6.5], ["Mo", 6.519, 1.315, 6.5], ["Mo", 5.595, 3.946, 6.5], ["Si", 2.159, 1.876, 25.003], ["Si", 7.754, 5.822, 25.003], ["Si", 5.116, 1.007, 25.003], ["Si", 2.332, 4.953, 25.003], ["Ni", 5.502, 5.217, 25.003], ["Ni", 8.285, 1.271, 25.003], ["Ni", 6.441, 2.925, 25.003], ["Ni", 3.658, 6.871, 25.003], ["Ni", 3.912, 3.296, 25.003], ["Ni", 9.506, 7.242, 25.003], ["Ni", 6.001, 7.725, 25.003], ["Ni", 8.784, 3.779, 25.003], ["Si", 8.16, 2.629, 26.888], ["Si", 5.377, 6.575, 26.888], ["Si", 5.204, 3.498, 26.888], ["Si", 10.799, 7.444, 26.888], ["Ni", 7.629, 7.18, 26.888], ["Ni", 2.034, 3.234, 26.888], ["Ni", 3.878, 1.58, 26.888], ["Ni", 9.473, 5.526, 26.888], ["Ni", 6.408, 1.209, 26.888], ["Ni", 3.625, 5.155, 26.888], ["Ni", 7.13, 4.673, 26.888], ["Ni", 1.535, 0.727, 26.888], ["Si", 2.159, 1.876, 28.772], ["Si", 7.754, 5.822, 28.772], ["Si", 5.116, 1.007, 28.772], ["Si", 2.332, 4.953, 28.772], ["Ni", 5.502, 5.217, 28.772], ["Ni", 8.285, 1.271, 28.772], ["Ni", 6.441, 2.925, 28.772], ["Ni", 3.658, 6.871, 28.772], ["Ni", 3.912, 3.296, 28.772], ["Ni", 9.506, 7.242, 28.772], ["Ni", 6.001, 7.725, 28.772], ["Ni", 8.784, 3.779, 28.772], ["Mo", 0.946, 1.295, 15.243], ["Mo", 8.322, 3.961, 15.169], ["Mo", 7.526, 6.612, 15.2], ["Mo", 3.705, 1.352, 15.257], ["Mo", 2.729, 3.918, 15.157], ["Mo", 10.335, 6.621, 15.206], ["Mo", 6.567, 1.34, 15.282], ["Mo", 5.533, 3.914, 15.233], ["Mo", 4.706, 6.525, 15.215], ["Mo", 1.865, 2.627, 13.057], ["Mo", 9.318, 5.272, 13.033], ["Mo", 5.584, 0.009, 13.072], ["Mo", 4.67, 2.628, 13.067], ["Mo", 3.74, 5.257, 13.047], ["Mo", 0.0, 0.006, 13.076], ["Mo", 7.453, 2.63, 13.067], ["Mo", 6.518, 5.256, 13.052], ["Mo", 5.607, 7.879, 13.075], ["Mo", 2.805, 3.944, 10.873], ["Mo", 10.251, 6.576, 10.878], ["Mo", 6.522, 1.314, 10.874], ["Mo", 5.595, 3.945, 10.878], ["Mo", 4.67, 6.581, 10.879], ["Mo", 0.935, 1.312, 10.872], ["Mo", 8.386, 3.948, 10.875], ["Mo", 7.459, 6.583, 10.874], ["Mo", 3.728, 1.317, 10.876], ["Si", 2.231, 1.498, 17.455], ["Si", 7.82, 5.362, 17.381], ["Si", 5.198, 1.359, 17.397], ["Si", 2.542, 5.285, 17.313], ["Ni", 5.438, 5.196, 17.476], ["Ni", 8.165, 1.204, 17.521], ["Ni", 6.79, 3.141, 17.429], ["Ni", 3.904, 7.135, 17.5], ["Ni", 3.743, 3.245, 17.457], ["Ni", 9.195, 7.274, 17.43], ["Ni", 6.439, 7.507, 17.356], ["Ni", 9.423, 3.476, 17.335], ["Si", 8.267, 2.686, 19.294], ["Si", 5.444, 6.635, 19.31], ["Si", 5.191, 3.461, 19.245], ["Si", 10.721, 7.398, 19.248], ["Ni", 7.709, 7.14, 19.452], ["Ni", 2.145, 3.2, 19.478], ["Ni", 3.881, 1.484, 19.306], ["Ni", 9.477, 5.414, 19.187], ["Ni", 6.41, 1.281, 19.342], ["Ni", 3.64, 5.205, 19.307], ["Ni", 7.092, 4.667, 19.425], ["Ni", 1.478, 0.735, 19.454], ["Si", 2.172, 1.863, 21.287], ["Si", 7.759, 5.806, 21.266], ["Si", 5.141, 0.99, 21.226], ["Si", 2.353, 4.948, 21.191], ["Ni", 5.47, 5.234, 21.235], ["Ni", 8.25, 1.284, 21.249], ["Ni", 6.435, 2.943, 21.239], ["Ni", 3.64, 6.882, 21.218], ["Ni", 3.954, 3.274, 21.206], ["Ni", 9.535, 7.209, 21.201], ["Ni", 6.006, 7.722, 21.243], ["Ni", 8.794, 3.782, 21.232], ["Si", 8.161, 2.633, 23.115], ["Si", 5.374, 6.571, 23.116], ["Si", 5.195, 3.508, 23.113], ["Si", 10.791, 7.444, 23.106], ["Ni", 7.632, 7.183, 23.123], ["Ni", 2.034, 3.238, 23.128], ["Ni", 3.885, 1.585, 23.112], ["Ni", 9.479, 5.528, 23.104], ["Ni", 6.411, 1.212, 23.122], ["Ni", 3.617, 5.159, 23.11], ["Ni", 7.127, 4.667, 23.129], ["Ni", 1.532, 0.715, 23.135]]}, "run_times": ["r²SCAN relaxation of a bulk crystal, in our DFT code, 2 runs (1 to 12 atoms): 5 to 43 s each on 8 vCPUs (AMD EPYC).", "r²SCAN relaxation of the bulk crystals on their common plane lattice, in our DFT code (12 atoms): 70 s on 8 vCPUs (AMD EPYC).", "search for the stack's forms with the learned potentials PET-MAD-XS and PET-MAD, 2 runs (129 atoms): 577 to 608 s each on 16 vCPUs (AMD EPYC, Intel Xeon).", "r²SCAN relaxation of the stack, in our DFT code, 3 runs (129 atoms): 26 to 37 s each on one H200.", "r²SCAN single point, in our DFT code, 3 runs (45 to 129 atoms): 29 to 63 s each on one H200.", "r²SCAN relaxation of one of the parted halves, in our DFT code, 2 runs (45 to 84 atoms): 9 to 14 s each on one H200.", "PBEsol relaxation of a bulk crystal, in our DFT code, 2 runs (1 to 12 atoms): 5 to 23 s each on 16 vCPUs (AMD EPYC).", "PBEsol single point, in our DFT code, 3 runs (45 to 129 atoms): 17 to 36 s each on one H200.", "RPBE relaxation of a bulk crystal, in our DFT code, 2 runs (1 to 12 atoms): 4 to 22 s each on 16 vCPUs (AMD EPYC).", "RPBE single point, in our DFT code, 3 runs (45 to 129 atoms): 21 to 39 s each on one H200.", "r²SCAN transmission in our DFT code (234 atoms): 118 s on one H200.", "PBEsol transmission in our DFT code (234 atoms): 103 s on one H200.", "LAK transmission in our DFT code (234 atoms): 258 s on one H200."]}